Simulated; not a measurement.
{"molecule": "Mn(CO)3", "what": "The cross section and rate for the ionisation of tricarbonylmanganese by electrons, with its polarisability, in the gas", "formula": "C3MnO3", "ligands": {"CO": "carbonyl"}, "about": "Each species is calculated as one molecule in vacuum, in its lowest form found. Molecules are chosen to fill series, and some have never been made.", "series": ["The ions of M(CO)3, in the gas", "The ions of Mn(CO)ₙ, in the gas"], "method": {"structure": "The lowest form found of the neutral, a quartet, from starts that the learned potential OrbMol-v2 proposed. It was relaxed in ωB97X-D3(BJ), in PySCF.", "cross_section": "The binary-encounter-Bethe (BEB) model of Kim and Rudd (Phys. Rev. A 50, 3954), a formula with no fitted constant, on the binding and kinetic energies of Hartree–Fock orbitals from PySCF 2.15.1. Those are in def2-TZVP. The level with the largest share (84%) of the orbital that ωB97X-D3(BJ)'s ion lacks is moved to ωB97M-V's vertical ionisation energy, as is any that lies above that, and the others keep Hartree–Fock's energies, which are often too deep. The rates depend strongly on those levels, so they're rougher than the peak. It's the total over all the ions that a collision gives, but leaves out excitation followed by autoionisation. Orbitals of like energies are listed together. Atoms beyond Ne have that basis uncontracted, and SBKJC core potentials, after Huo and Kim (Chem. Phys. Lett. 319, 576). Ionisation from those cores is left out.", "on_G₀W₀'s_levels": "The same sum, on ωB97X-D3(BJ)'s orbitals in that basis, with their binding energies from PySCF's G₀W₀ (density-fitted, by analytic continuation), and with no level moved. Each estimates a band of the photoelectron spectrum, without spin–orbit coupling, though beyond about 20 eV a real band often breaks up into satellites. Levels that DFT puts deeper than 40 eV only keep DFT's energies, and are marked so. A level's make-up is Löwdin's, in the free atoms' orbitals. Each spin has levels of its own, which only roughly stand for the ion's multiplets.", "dipole_and_polarisability": "ωB97M-V without its VV10 term, in PySCF, with all electrons in x2c-TZVPPall and diffuse functions. The polarisability is the electronic part alone, from the dipole in small static fields."}, "checks_against_measurements": ["On 1 measured peak cross section of a transition metal's compound, BEB on Hartree–Fock's levels is off by 0.30 Å² (2.0%), but that is too few to judge. BEB on G₀W₀'s levels is off by 9.7%.", "The rates, and the cross sections away from the peak, aren't checked.", "On 23 measured first photoelectron bands of transition metals' compounds (mostly closed shells), G₀W₀ is off by a mean of 0.25 eV (2.6%) and at most 0.7 eV, which passes the limit of 5% that was set beforehand. Their deeper levels aren't checked.", "On 16 measured polarisabilities (of hydrides, halides, three metallocenes and OsO4), ωB97M-V is off by a mean of 0.31 Å³ (3.6%), which passes the limit of 6% that was set beforehand, as do its trends. It had no case like this one, so this counts as unchecked."], "doubts": ["Some of these results are doubtful; see the notes after them."], "vertical_ionisation_energy_eV": {"ωB97M-V": 6.79, "PBE0-D3(BJ)": 7.09, "r²SCAN-D4": 7.53, "B2GP-PLYP-D3(BJ)": 6.84, "CCSD(T)": 6.89}, "Hartree–Fock_orbitals_[binding_eV,kinetic_eV,electrons]": [[5.8, 55.5, 1, "moved to the ionisation energy"], [6.5, 46.1, 1, "moved to the ionisation energy"], [11.4, 104.4, 1], [14.4, 119.1, 1], [15.0, 135.9, 2], [15.6, 116.4, 1], [15.9, 59.2, 1], [16.3, 51.4, 2], [16.7, 77.5, 2], [17.0, 53.5, 3], [17.1, 74.6, 1], [17.4, 52.8, 2], [17.6, 80.7, 1], [17.8, 96.7, 1], [18.0, 53.9, 3], [18.6, 50.0, 1], [19.1, 76.1, 1], [20.8, 69.9, 1], [21.5, 69.1, 2], [22.1, 66.7, 3], [40.1, 77.8, 2], [40.9, 77.6, 4], [61.0, 91.5, 3], [73.7, 94.3, 3], [99.7, 50.2, 1], [110.3, 51.1, 1], [308.8, 436.1, 6], [561.6, 794.4, 6]], "BEB_cross_section_Å²": {"8 eV": 0.289, "10 eV": 0.764, "12 eV": 1.18, "15 eV": 1.72, "20 eV": 3.14, "30 eV": 6.38, "50 eV": 9.58, "70 eV": 10.7, "100 eV": 11.1, "200 eV": 9.69, "500 eV": 6.21, "1000 eV": 3.91}, "its_peak": {"eV": 96, "Å²": 11.1}, "BEB_rate_coefficient_for_Maxwellian_electrons_m³_per_s": {"kT = 2 eV": {"value": 7.9e-16, "with_the_methods'_highest_and_lowest_ionisation_energies": [4.8e-16, 7.9e-16]}, "kT = 3 eV": {"value": 3.5e-15, "with_the_methods'_highest_and_lowest_ionisation_energies": [2.5e-15, 3.5e-15]}, "kT = 5 eV": {"value": 1.5e-14, "with_the_methods'_highest_and_lowest_ionisation_energies": [1.2e-14, 1.5e-14]}, "kT = 10 eV": {"value": 6.9e-14, "with_the_methods'_highest_and_lowest_ionisation_energies": [6.2e-14, 6.9e-14]}}, "on_G₀W₀'s_levels": {"G₀W₀_levels_[binding_eV,kinetic_eV,electrons,make-up]": [[6.6, 110.9, 1, "72% Mn 3d"], [7.0, 89.5, 1, "55% Mn 3d, 22% C 2p"], [7.5, 102.3, 1, "50% Mn 3d"], [8.4, 141.2, 1, "87% Mn 3d"], [8.6, 125.3, 1, "75% Mn 3d"], [8.9, 151.4, 1, "89% Mn 3d"], [9.2, 156.0, 1, "95% Mn 3d"], [14.2, 52.9, 2, "41% C 2s, 30% C 2p"], [14.6, 55.4, 1, "38% C 2s, 26% C 2p"], [14.9, 66.4, 1, "30% C 2s, 24% Mn 3d"], [15.6, 54.3, 8, "67% O 2p, 29% C 2p"], [16.1, 53.3, 5, "54% O 2p, 29% C 2p"], [16.3, 54.6, 1, "68% O 2p, 29% C 2p"], [18.7, 70.7, 4, "55% O 2p"], [19.2, 64.7, 2, "44% O 2p, 24% C 2s"], [34.6, 78.8, 5, "58% O 2s"], [35.1, 79.1, 1, "58% O 2s"], [55.2, 92.0, 3, "99% Mn 3p", "DFT's"], [59.1, 93.3, 3, "99% Mn 3p", "DFT's"], [87.9, 50.2, 1, "96% Mn 3s", "DFT's"], [91.6, 50.7, 1, "96% Mn 3s", "DFT's"], [282.8, 435.4, 6, "99% C 1s", "DFT's"], [525.3, 793.7, 6, "100% O 1s", "DFT's"]], "BEB_cross_section_Å²": {"8 eV": 0.191, "10 eV": 0.724, "12 eV": 1.31, "15 eV": 2.09, "20 eV": 4.42, "30 eV": 8.42, "50 eV": 12.2, "70 eV": 13.5, "100 eV": 13.8, "200 eV": 12.0, "500 eV": 7.68, "1000 eV": 4.82}, "its_peak": {"eV": 94, "Å²": 13.9}, "BEB_rate_coefficient_for_Maxwellian_electrons_m³_per_s": {"kT = 2 eV": 7.8e-16, "kT = 3 eV": 4e-15, "kT = 5 eV": 1.9e-14, "kT = 10 eV": 8.9e-14}, "agreement": "Its first level, at 6.63 eV, is 2% below ωB97M-V's vertical ionisation energy. Its peak is 25% above that on Hartree–Fock's levels, and its rate at kT = 3 eV is 13% above theirs."}, "in_ωB97M-V": {"dipole_moment_D": 0.08, "mean_polarisability_Å³": 13.9}, "atoms_in_ωB97X-D3(BJ)_Å": "Mn 0.000 0.000 0.000; C -0.088 0.682 -1.757; O -0.090 1.062 -2.833; C 1.620 -1.102 -0.126; O 2.558 -1.740 -0.194; C -0.465 -0.308 1.802; O -0.696 -0.532 2.897", "notes_on_the_results": {"doubts": ["In the reference determinant of CCSD(T), Mn(CO)3 is a mixture of spins (⟨S²⟩ is 4.18, against 3.75 for a pure quartet), which makes CCSD(T) and B2GP-PLYP-D3(BJ) less sure."]}, "run_times": ["ωB97X-D3(BJ) relaxations of a neutral species, with its vibrations, and its single points in four functionals and with spin–orbit coupling, and its ions at that structure, its Hartree–Fock orbitals and its dipole in small fields, in PySCF (7 atoms): 1,065 s on 8 vCPUs (AMD EPYC).", "ωB97X-D3(BJ) single points of a neutral and its cation, with the neutral's Hartree–Fock orbitals and G0W0 levels, in PySCF (7 atoms): 189 s on 4 vCPUs (AMD EPYC)."]}